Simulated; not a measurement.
{"formula": "Ti4GeN2", "space_group": "Cmcm", "property": "optical response and colour of a metal", "method": {"name": "r²SCAN", "program": "dft", "known_error": "In our tests on 21 metals, its reflectance near 633 nm missed the measured one by 4 percentage points in the median, but by 19 to 28 in copper, TiN and AuAl₂, and in an earlier test by 38 in VN."}, "notes": ["The spectrum is that of independent particles, without local fields or spin–orbit coupling. The free electrons' damping isn't calculated, but taken as 0.1 eV. The transitions between bands are smeared by 0.1 eV, and their lifetimes, which would smooth peaks and dips, are left out.", "A reflectance is a flat surface's at normal incidence, and the colour is that of its mirror reflection in daylight. They and ε are means over polarisations. The film is free-standing and has that mean ε, and the sunlight is AM1.5G. The sphere is far smaller than the wavelength, and a value for a range is a mean over photon energy. The dip is the lowest clear local minimum from 390 to 750 nm, and its place is only rough.", "The lowest plasmon is taken as the first energy at which ε₁ rises through zero with an ε₂ under 2, or under 5 if that zero is sharp. The strongest peak of energy loss can lie far higher. Over 8 eV ε₁ often grazes zero, so the plasmon can be many eV wide, and another zero could have counted. Its energy hasn't been tested against measurement."], "structure": {"cell": {"a": 3.183, "b": 10.197, "c": 10.617}, "sites": [["Ti", "4a", 0, 0, 0], ["Ti", "4c", 0, 0.4168, 0.25], ["Ti", "8f", 0, 0.2594, 0.6042], ["Ge", "4c", 0, 0.109, 0.25], ["N", "8f", 0, 0.3658, 0.0612]], "relaxed_in": "r²SCAN", "starting_structure": "a calculated one from the Alexandria database"}, "values": {"unscreened_plasma_energy_of_free_electrons_eV": 2.95, "least_unscreened_plasma_energy_over_polarisations_eV": 2.09, "polarisation_of_plasmon_and_onset": "along a", "lowest_plasmon_eV": 16.3, "interband_onset_eV": null, "reflectance_percent": {"450 nm": 43, "550 nm": 50, "633 nm": 55, "650 nm": 55}, "permittivity_at_633_nm": {"ε1": -2.1, "ε2": 19}, "dip_in_reflectance": {"wavelength_nm": 430, "reflectance_percent": 41}, "interband_ε2": {"0.5 eV": 54, "0.75 eV": 55, "1 eV": 46, "1.25 eV": 33, "1.5 eV": 24, "2 eV": 18, "3 eV": 13, "5 eV": 8.6}, "plasmonic_quality_−ε1/ε2_at_633_nm": 0.11, "colour_CIELAB": {"L*": 77, "a*": 1, "b*": 7, "C*": 7}, "sunlight_absorbed_by_an_opaque_piece_percent": 43, "daylight_through_a_10_nm_film_percent": 28, "width_of_hyperbolic_range_eV": 0.0, "absorption_of_a_small_sphere_in_water_um2_per_um3": {"400 to 700 nm": 17, "700 to 1350 nm": 5.1}, "mean_interband_ε2_from_800_to_2500_nm": 42}, "ground_state": {"method": "r²SCAN", "program": "dft", "energy_above_hull_meV_per_atom": 46, "magnetic_order": "none"}, "notes_on_the_results": {"notes": ["The free electrons' plasma energy is 2.95 eV (3.7 along a, 2.1 along b and 2.8 along c). The plasmon is given for light polarised along a, where the crystal conducts best. That polarisation's ε₁ first rises through zero at 2.22 eV, but with an ε₂ of 14 that is too damped to count as a plasmon. The lowest zero that is sharp, or has little loss, is the plasmon at 16.30 eV.", "For light polarised along a, the ε₂ of the transitions between bands is already over 1 at 0.3 eV, the lowest energy that is looked at, so no onset is given. A clear window, in which it stays under 1 just above the plasmon, is looked for only where the plasmon lies under 5 eV.", "At 633 nm, depending on the polarisation, it reflects 53% along a, 56% along b and 56% along c, a contrast of 3 points.", "The absorption of a small sphere of it in water has no strong, clear peak between 0.5 and 5 eV, but rises to 49 μm² per μm³ by 5 eV. The sphere's plasmon needs ε₁ near −3.5 and a small ε₂.", "From 5.71 eV to 7.05 eV, ε₁ is negative for one polarisation and positive for another, and that is the widest of several such stretches. But to count as hyperbolic it has to be larger in size than ε₂ in both, and no such range is 0.05 eV wide. Within that stretch it comes nearest at 6.88 eV, where ε is 2.1 + 9.6i along a, −1.7 + 8.7i along b and −1.6 + 7.3i along c."]}, "run_times": {"this_property": ["r²SCAN single point with independent-particle optics (14 atoms, 384 k-points, 96 empty bands): 40 min on 4 vCPUs (AMD EPYC)."]}}